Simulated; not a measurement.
{"formula": "CuWO4", "space_group": "P-1", "property": "the elastic constants, and the bulk, shear and Young's moduli", "method": {"name": "small strains, starting from the crystal as relaxed in r²SCAN", "program": "our DFT code", "run_in": "r²SCAN", "as_run": ["Our DFT code strained the relaxed crystal, in r²SCAN."], "by_quantity": ["bulk modulus: r²SCAN, Hill's mean"], "in_general": "The cell is strained slightly along each independent direction, its atoms are relaxed, and the elastic constants are read from the stresses, in the ground state's own method and magnetic order. The moduli are Hill's means for a dense polycrystal at 0 K. They say how a perfect crystal gives at first, and nothing of when it yields or breaks. Our DFT code, VASP or ABINIT gives the forces and stresses, and our own scripts fit the constants to them. Outside our DFT code they also relax the atoms, and they correct VASP's stress for its cutoff."}, "notes": ["Our DFT code strained the relaxed crystal, in r²SCAN."], "caution": "Some of these results are doubtful; see the notes after them.", "values": {"bulk_modulus_in_GPa": 117, "shear_modulus_in_GPa": 57, "Young's_modulus_in_GPa": 148}, "structure": {"cell": {"a": 4.72, "b": 4.874, "c": 5.874, "alpha": 87.78, "beta": 82.03, "gamma": 86.96}, "sites": [["Cu", "2i", 0.0065, 0.2476, 0.3447], ["W", "2i", 0.4779, 0.2551, 0.8279], ["O", "2i", 0.2348, 0.9036, 0.3806], ["O", "2i", 0.2491, 0.4297, 0.649], ["O", "2i", 0.2832, 0.9485, 0.911], ["O", "2i", 0.2858, 0.4289, 0.1206]], "relaxed_in": "r²SCAN", "starting_structure": "a measured one from the Crystallography Open Database"}, "notes_on_the_results": {"notes": ["Elastic constants in GPa (atoms relaxed under strains of about 1%, x along a and y in the plane of a and b): C₁₁ = 191, C₁₂ = 109, C₁₃ = 107, C₂₂ = 291, C₂₃ = 113, C₃₃ = 196, C₄₄ = 78.2, C₅₅ = 57.1, C₆₆ = 74.6, C₁₄ = −6.7, C₁₅ = −55.1, C₁₆ = −38.1, C₂₄ = −22.2, C₂₅ = −22.2, C₂₆ = −56.9, C₃₄ = −29.2, C₃₅ = −48.4, C₃₆ = −13.2, C₄₅ = 5.6, C₄₆ = 0.9, C₅₆ = −2.9.", "A polycrystal, by Hill's mean: bulk modulus 117 GPa, shear modulus 57.2 GPa, Young's modulus 148 GPa, Poisson's ratio 0.29. The crystal is so anisotropic that the mean is only a rough guide, since Reuss's and Voigt's bounds put the bulk modulus between 85.8 and 148 GPa."]}, "run_times": {"this_calculation": ["Our DFT code, r²SCAN relaxation in a fixed cell for the elastic constants, 13 runs (24 atoms, 80 k-points, spin-polarised): from 28 s (5 steps) to 1.7 min (6 steps) on 16 vCPUs, summing to 9.0 min."]}}